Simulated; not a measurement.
{"formula": "SrCa3Ni2", "space_group": "C2/m", "property": "Bader charges", "method": {"name": "r²SCAN+rVV10, with Bader's analysis of the density", "program": "our DFT code", "known_error": "In our tests on over 100 crystals, our DFT code's and VASP's mean charges of an element differed by 0.01 e in the median, and by about 0.3 e at most, in perchlorates, where our DFT code's match a calculation with all the electrons."}, "notes": ["Sites are numbered by element in the order of the structure's list, and are given only where an element's atoms differ by 0.05 e or more.", "A Bader charge is not an oxidation state: in a salt it's usually smaller, and in an alloy it also counts how the atoms share the space.", "Our own script averages the atoms' charges, and gives any maximum of the density on a bond between two like atoms of a non-metal or metalloid to those atoms.", "Electrons between the atoms, as in an electride, count as an atom's unless the density has a maximum there."], "caution": "The crystal's structure or ground state is in some doubt; see the notes after the results.", "values": {"mean_charges_e": {"Sr": 1.02, "Ca": 0.83, "Ni": -1.76}, "charges_of_unlike_sites_e": {"Ca1": 1.05, "Ca2": 0.91, "Ca3": 0.55, "Ni1": -1.95, "Ni2": -1.57}, "mean_basin_volumes_Å3": {"Sr": 27.0, "Ca": 27.4, "Ni": 36.6}}, "structure": {"cell": {"a": 17.418, "b": 4.043, "c": 12.315, "beta": 122.66}, "sites": [["Sr", "4i", 0.1566, 0, 0.2451], ["Ca", "4i", 0.1608, 0, 0.7565], ["Ca", "4i", 0.4087, 0, 0.5504], ["Ca", "4i", 0.4089, 0, 0.0622], ["Ni", "4i", 0.2378, 0, 0.0337], ["Ni", "4i", 0.2378, 0, 0.533]], "relaxed_in": "r²SCAN+rVV10", "starting_structure": "a calculated one from the Alexandria database"}, "ground_state": {"method": "r²SCAN+rVV10", "program": "our DFT code", "energy_above_hull_meV_per_atom": 38, "magnetic_order": "antiferromagnetic"}, "notes_on_the_results": {"notes": ["The remaining notes are on the crystal's structure and ground state.", "DFT often gives a metal weak moments that the real one lacks, so this one's may not be real."]}, "run_times": {"this_property": ["Our DFT code, r²SCAN+rVV10 single point with Bader charges (24 atoms, 144 k-points, spin-polarised): 41 min on 32 vCPUs (AMD EPYC)."]}}